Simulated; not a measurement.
{"formula": "C12H12BN8O4PbRe", "space_group": "P-1", "property": "Bader charges", "method": {"name": "r²SCAN+rVV10, with Bader's analysis of the density", "program": "our DFT code", "known_error": "In our tests on over 100 crystals, our DFT code's and VASP's mean charges of an element differed by 0.01 e in the median, and by about 0.3 e at most, in perchlorates, where our DFT code's match a calculation with all the electrons."}, "notes": ["Sites are numbered by element in the order of the structure's list, and are given only where an element's atoms differ by 0.05 e or more.", "A Bader charge is not an oxidation state: in a salt it's usually smaller, and in an alloy it also counts how the atoms share the space.", "Our own script averages the atoms' charges, and gives any maximum of the density on a bond between two like atoms of a non-metal or metalloid to those atoms.", "The values leave out spin–orbit coupling.", "The remaining notes are on the crystal's structure and ground state.", "The gap in r²SCAN+rVV10 is typically 20 to 30% too narrow, by our tests."], "structure": {"cell": {"a": 8.488, "b": 10.141, "c": 10.98, "alpha": 74.12, "beta": 78.43, "gamma": 70.21}, "sites": [["Pb", "2i", 0.092, 0.3564, 0.1509], ["Re", "2i", 0.4605, 0.4413, 0.8539], ["B", "2i", 0.2769, 0.0815, 0.6928], ["C", "2i", 0.0047, 0.7759, 0.1969], ["C", "2i", 0.0562, 0.7285, 0.0862], ["C", "2i", 0.1133, 0.8951, 0.7698], ["C", "2i", 0.1617, 0.1978, 0.4736], ["C", "2i", 0.2066, 0.7675, 0.6274], ["C", "2i", 0.2103, 0.1593, 0.9105], ["C", "2i", 0.2111, 0.4013, 0.4239], ["C", "2i", 0.2778, 0.3273, 0.5351], ["C", "2i", 0.2877, 0.8699, 0.5963], ["C", "2i", 0.2984, 0.9909, 0.2203], ["C", "2i", 0.4371, 0.8964, 0.2734], ["C", "2i", 0.4577, 0.1145, 0.2278], ["O", "2i", 0.2463, 0.4986, 0.9088], ["O", "2i", 0.4317, 0.4457, 0.1335], ["O", "2i", 0.4805, 0.4385, 0.6949], ["O", "2i", 0.4484, 0.7314, 0.0657], ["N", "2i", 0.0802, 0.2308, 0.9803], ["N", "2i", 0.0964, 0.7852, 0.7364], ["N", "2i", 0.1377, 0.3196, 0.3863], ["N", "2i", 0.1656, 0.152, 0.8015], ["N", "2i", 0.2254, 0.9523, 0.6866], ["N", "2i", 0.2476, 0.1955, 0.5664], ["N", "2i", 0.312, 0.1275, 0.1926], ["N", "2i", 0.4612, 0.0244, 0.7215], ["H", "2i", 0.0494, 0.9334, 0.8542], ["H", "2i", 0.0726, 0.7651, 0.2741], ["H", "2i", 0.1201, 0.1091, 0.4717], ["H", "2i", 0.1802, 0.6696, 0.0495], ["H", "2i", 0.1942, 0.9682, 0.1978], ["H", "2i", 0.2132, 0.5065, 0.3687], ["H", "2i", 0.2212, 0.6828, 0.5806], ["H", "2i", 0.3374, 0.1135, 0.9356], ["H", "2i", 0.3405, 0.3591, 0.5933], ["H", "2i", 0.383, 0.8909, 0.5192], ["H", "2i", 0.4713, 0.7812, 0.3047], ["H", "2i", 0.5055, 0.2035, 0.2169]], "relaxed_in": "r²SCAN+rVV10", "starting_structure": "a measured one from the Crystallography Open Database"}, "values": {"mean_charges_e": {"Pb": 1.4, "Re": 2.9, "B": 2.32, "C": 0.61, "O": -0.95, "N": -1.44, "H": 0.12}, "charges_of_unlike_sites_e": {"C1": 0.34, "C2": 0.41, "C3": 1.08, "C4": 1.05, "C5": 0.43, "C6": 1.06, "C7": 0.45, "C8": 0.34, "C9": 0.35, "C10": 0.43, "C11": 0.34, "C12": 1.06, "O1": -1.0, "O2": -0.97, "O3": -0.94, "O4": -0.91, "N1": -1.32, "N2": -1.32, "N3": -1.32, "N4": -1.56, "N5": -1.57, "N6": -1.56, "N7": -1.33, "N8": -1.57, "H1": 0.13, "H2": 0.09, "H3": 0.11, "H4": 0.13, "H5": 0.08, "H6": 0.08, "H7": 0.11, "H8": 0.14, "H9": 0.13, "H10": 0.11, "H11": 0.14, "H12": 0.16}, "mean_basin_volumes_Å3": {"Pb": 24.2, "Re": 11.8, "B": 1.4, "C": 10.3, "O": 18.2, "N": 13.0, "H": 6.0}}, "ground_state": {"method": "r²SCAN+rVV10", "program": "our DFT code", "energy_above_hull_meV_per_atom": 177, "magnetic_order": "none"}, "notes_on_the_results": {"notes": ["The basins leave out 4% of the cell, where the density is under 0.001 electrons per bohr³."]}, "run_times": {"this_property": ["Our DFT code, r²SCAN+rVV10 single point with Bader charges (78 atoms, 60 k-points): 85 s on 16 vCPUs (AMD EPYC)."]}}